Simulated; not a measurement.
{"formula": "LiMnF4", "space_group": "P2_1/c", "property": "Bader charges", "method": {"name": "r²SCAN+U (U = 1.7 eV on Mn), with Bader's analysis of the density", "program": "our DFT code", "known_error": "In our tests on over 100 crystals, our DFT code's and VASP's mean charges of an element differed by 0.01 e in the median, and by about 0.3 e at most, in perchlorates, where our DFT code's match a calculation with all the electrons."}, "notes": ["A Bader charge is not an oxidation state: in a salt it's usually smaller, and in an alloy it also counts how the atoms share the space.", "Our own script averages the atoms' charges, and gives any maximum of the density on a bond between two like atoms of a non-metal or metalloid to those atoms.", "The remaining notes are on the crystal's structure and ground state.", "In our tests on five chlorides and bromides, the gap in r²SCAN with a U was up to 1.5 eV too narrow. We have tested no fluoride, whose gap may be several eV too narrow.", "r²SCAN+U can choose the wrong magnetic order, or give one to a crystal that really has none."], "caution": "The crystal's structure or ground state is in some doubt; see the notes after the results.", "structure": {"cell": {"a": 5.401, "b": 4.626, "c": 5.716, "beta": 113.51}, "sites": [["Li", "2a", 0, 0, 0], ["Mn", "2d", 0.5, 0, 0.5], ["F", "4e", 0.1735, 0.1852, 0.3575], ["F", "4e", 0.3483, 0.7163, 0.6377]], "relaxed_in": "r²SCAN+U (U = 1.7 eV on Mn)", "starting_structure": "a calculated one from the Open Quantum Materials Database"}, "values": {"mean_charges_e": {"Li": 0.93, "Mn": 2.05, "F": -0.74}, "mean_basin_volumes_Å3": {"Li": 3.0, "Mn": 7.7, "F": 13.7}}, "ground_state": {"method": "r²SCAN+U", "program": "our DFT code", "energy_above_hull_meV_per_atom": 0, "magnetic_order": "ferromagnetic", "kind_of_order_is_decided_in_this_method": false}, "notes_on_the_results": {"notes": ["The remaining notes are on the crystal's structure and ground state.", "The magnetic order is undecided, since the lowest states are too close to rank with confidence.", "The gap depends on the order: in r²SCAN+U and on the same k-points, another state, with opposed spins and no net moment, has a gap that is 0.14 eV wider."]}, "run_times": {"this_property": ["Our DFT code, r²SCAN+U single point with Bader charges (12 atoms, 288 k-points, spin-polarised): 20 s on 16 vCPUs (AMD EPYC)."]}}